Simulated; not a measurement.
{"formula": "Cu2Al2SeS3", "space_group": "C2", "property": "Raman spectrum", "method": {"name": "harmonic modes at Γ, from force constants, Born charges and Raman tensors by perturbation theory in r²SCAN, with Placzek's formula for a powder's areas at 532 nm and 300 K, off resonance", "program": "The DFT code, with our own scripts for the modes, their symmetries and their areas", "known_error": "In our tests on 40 insulators, half of 110 measured Raman lines were met within 1.4%, and nine in ten within 7%; the line of largest area was the one that is measured strongest in 8 of 10 crystals (whose spectra we took from memory), and no efficiency was set against a measured one."}, "notes": ["Strongest means of largest area. Widths aren't calculated, and a narrow line may stand taller.", "Only a few kinds of bond are examined in naming a mode's motion, so it may also stretch others.", "The remaining notes are on the crystal's structure and ground state.", "r²SCAN puts Cu's and Ag's filled d levels too high, so such a compound's gap is typically 0.6 to 1.1 eV too narrow, and can close."], "caution": "Some of these results are doubtful; see the notes after them.", "values": {"lines_allowed_by_symmetry": 21, "strongest_line_cm-1": 293, "strongest_line_percent_of_area": 45, "strongest_line_efficiency_1e-9_per_cm_per_sr": 950, "total_efficiency_1e-9_per_cm_per_sr": 2100, "lines": [{"frequency_cm-1": 75, "symmetry": "B", "area_percent_of_strongest": 9, "kinetic_energy_and_motion": "Cu 74%"}, {"frequency_cm-1": 80, "symmetry": "A", "area_percent_of_strongest": "<1", "kinetic_energy_and_motion": "Cu 76%"}, {"frequency_cm-1": 104, "symmetry": "A", "area_percent_of_strongest": 3, "kinetic_energy_and_motion": "Cu 86%"}, {"frequency_cm-1": 109, "symmetry": "B", "area_percent_of_strongest": 1, "kinetic_energy_and_motion": "Cu 48%, Se 22%, Al 20%"}, {"frequency_cm-1": 131, "symmetry": "B", "area_percent_of_strongest": "<1", "kinetic_energy_and_motion": "Cu 43%, Al 24%, S 19%"}, {"frequency_cm-1": 140, "symmetry": "A", "area_percent_of_strongest": 2, "kinetic_energy_and_motion": "Cu 56%, Al 19%, S 19%"}, {"frequency_cm-1": 181, "symmetry": "A", "area_percent_of_strongest": 9, "kinetic_energy_and_motion": "Se 38%, Al 26%, S 19%"}, {"frequency_cm-1": 188, "symmetry": "B", "area_percent_of_strongest": 14, "kinetic_energy_and_motion": "Se 68%, Cu 23%"}, {"frequency_cm-1": 206, "symmetry": "B", "area_percent_of_strongest": 11, "kinetic_energy_and_motion": "S 42%, Al 26%, Cu 24%; stretches Cu–S"}, {"frequency_cm-1": 244, "symmetry": "A", "area_percent_of_strongest": 14, "kinetic_energy_and_motion": "S 51%, Al 27%"}, {"frequency_cm-1": 266, "symmetry": "A", "area_percent_of_strongest": 20, "kinetic_energy_and_motion": "S 83%; stretches Cu–S"}, {"frequency_cm-1": 270, "symmetry": "B", "area_percent_of_strongest": 24, "kinetic_energy_and_motion": "S 80%; stretches Cu–S"}, {"frequency_cm-1": 282, "symmetry": "B", "area_percent_of_strongest": 6, "kinetic_energy_and_motion": "S 93%; stretches Cu–S"}, {"frequency_cm-1": 293, "symmetry": "A", "area_percent_of_strongest": 100, "kinetic_energy_and_motion": "S 77%, Al 15%"}, {"frequency_cm-1": 312, "symmetry": "B", "area_percent_of_strongest": 2, "kinetic_energy_and_motion": "S 43%, Al 31%, Se 26%"}, {"frequency_cm-1": 392, "symmetry": "A", "area_percent_of_strongest": 1, "kinetic_energy_and_motion": "Al 72%, S 22%"}, {"frequency_cm-1": 396, "symmetry": "B", "area_percent_of_strongest": "<1", "kinetic_energy_and_motion": "S 55%, Al 40%; stretches Al–S"}, {"frequency_cm-1": 422, "symmetry": "B", "area_percent_of_strongest": "<1", "kinetic_energy_and_motion": "Al 65%, S 35%; stretches Al–S"}, {"frequency_cm-1": 427, "symmetry": "A", "area_percent_of_strongest": "<1", "kinetic_energy_and_motion": "Al 50%, S 50%; stretches Al–S"}, {"frequency_cm-1": 433, "symmetry": "A", "area_percent_of_strongest": "<1", "kinetic_energy_and_motion": "Al 66%, S 34%; stretches Al–S"}, {"frequency_cm-1": 437, "symmetry": "B", "area_percent_of_strongest": "<1", "kinetic_energy_and_motion": "S 51%, Al 49%; stretches Al–S"}], "optical_modes_by_where_symmetry_allows_them": {"Raman and infrared": "10A + 11B"}, "mean_electronic_permittivity": 6.23}, "structure": {"cell": {"a": 11.871, "b": 5.365, "c": 5.369, "beta": 116.57}, "sites": [["Cu", "4c", 0.1321, 0, 0.8676], ["Al", "4c", 0.1274, 0.5205, 0.3839], ["Se", "2a", 0, 0.2625, 0], ["S", "2b", 0, 0.7578, 0.5], ["S", "4c", 0.2501, 0.2652, 0.7413]], "relaxed_in": "r²SCAN", "starting_structure": "a calculated one from the Open Quantum Materials Database"}, "ground_state": {"method": "r²SCAN", "program": "dft", "energy_above_hull_meV_per_atom": 5, "magnetic_order": "none"}, "notes_on_the_results": {"notes": ["In the vibration at 293 cm⁻¹, with the largest move of an atom taken as 0.1 Å, the first-order changes of length include +0.03 to +0.04 Å for Al–S (2.27 to 2.28 Å long), −0.07 to −0.03 Å for Cu–S (2.30 to 2.31 Å long) and +0.07 Å for Al–Se (2.38 Å long).", "For the three strongest lines, the sites with at least 15% of the kinetic energy are: S2 (66%) and Al (15%) in the A line at 293 cm⁻¹; S1 (49%) and S2 (31%) in the B line at 270 cm⁻¹; S2 (81%) in the A line at 266 cm⁻¹. An element's sites are numbered in the structure's order.", "With a least direct gap of only 2.02 eV in r²SCAN, the Raman strengths are rough, and in our test a gap of 1.2 eV gave ZnO the wrong strongest line. They grow fast as a gap narrows, so any error in the gap shows in them, and a laser of 2.33 eV that is near the real gap, or above it, gives other strengths, by resonance.", "Polar modes are given at their transverse frequencies, with only the Raman area that is scattered within about 15 cm⁻¹ of those. Their longitudinal and oblique waves scatter at other frequencies, up to 484 cm⁻¹, and are left out of the lines, the total and the shares.", "A separate calculation of its harmonic spectrum, by frozen waves, found no imaginary mode at its own wavevectors."]}, "run_times": {"this_property": ["r²SCAN DFPT Γ-point phonons, permittivity and Born charges with their ground state (8 atoms, 96 k-points, further k-points of its own for the field's response): 36 s on 16 vCPUs (AMD EPYC).", "r²SCAN DFPT Raman tensors and χ⁽²⁾ with their ground state (8 atoms, 5×5×5 k-mesh, 9×9×9 k-mesh for the density and further k-points of its own for the field's response): 3.9 min on 16 vCPUs (AMD EPYC).", "Together these used 72 vCPU-minutes."]}}